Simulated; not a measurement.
{"formula": "Ru4Al13", "space_group": "C2/m", "property": "electric field gradients and quadrupole couplings", "method": {"name": "r²SCAN", "program": "dft", "known_error": "In our tests on 74 crystals, 83 quadrupole couplings of various elements lay typically 10% from the measured ones, and within 25% four times in five, though small ones can be far off."}, "notes": ["The gradients are for atoms at rest. Vzz is the tensor's principal value of largest size. A coupling is the size of eQVzz/h, for the isotope's tabulated quadrupole moment Q (Stone, IAEA, INDC(NDS)-0833, 2021). A site's number counts its element's sites in the structure's order."], "caution": "Some of these results are doubtful; see the notes after them.", "values": {"sites": {"Ru1": {"Vzz_1e21_V_per_m2": -1.0, "asymmetry": 0.99, "isotope": "101Ru", "quadrupole_coupling_size_MHz": 11.1, "highest_NQR_line_MHz": 2.95}, "Ru2": {"Vzz_1e21_V_per_m2": 2.53, "asymmetry": 0.3, "isotope": "101Ru", "quadrupole_coupling_size_MHz": 28.1, "highest_NQR_line_MHz": 8.29}, "Ru3": {"Vzz_1e21_V_per_m2": 3.03, "asymmetry": 0.45, "isotope": "101Ru", "quadrupole_coupling_size_MHz": 33.7, "highest_NQR_line_MHz": 9.75}, "Ru4": {"Vzz_1e21_V_per_m2": -2.06, "asymmetry": 0.82, "isotope": "101Ru", "quadrupole_coupling_size_MHz": 22.9, "highest_NQR_line_MHz": 6.24}, "Ru5": {"Vzz_1e21_V_per_m2": 4.17, "asymmetry": 0.18, "isotope": "101Ru", "quadrupole_coupling_size_MHz": 46.3, "highest_NQR_line_MHz": 13.8}, "Al1": {"Vzz_1e21_V_per_m2": -4.79, "asymmetry": 0.97, "Vzz_axis": "towards a neighbouring Ru", "isotope": "27Al", "quadrupole_coupling_size_MHz": 17.0, "highest_NQR_line_MHz": 4.52}, "Al2": {"Vzz_1e21_V_per_m2": 5.18, "asymmetry": 0.75, "Vzz_axis": "at 86° to its shortest bond (to Ru)", "isotope": "27Al", "quadrupole_coupling_size_MHz": 18.4, "highest_NQR_line_MHz": 5.06}, "Al3": {"Vzz_1e21_V_per_m2": -4.2, "asymmetry": 0.77, "Vzz_axis": "towards a neighbouring Ru", "isotope": "27Al", "quadrupole_coupling_size_MHz": 14.9, "highest_NQR_line_MHz": 4.09}, "Al4": {"Vzz_1e21_V_per_m2": -7.91, "asymmetry": 0.11, "Vzz_axis": "along b (towards a neighbouring Ru)", "isotope": "27Al", "quadrupole_coupling_size_MHz": 28.1, "highest_NQR_line_MHz": 8.4}, "Al5": {"Vzz_1e21_V_per_m2": -1.81, "asymmetry": 0.86, "Vzz_axis": "at 42° to its shortest bond (to Ru)", "isotope": "27Al", "quadrupole_coupling_size_MHz": 6.41, "highest_NQR_line_MHz": 1.74}, "Al6": {"Vzz_1e21_V_per_m2": -5.44, "asymmetry": 0.28, "Vzz_axis": "along a (towards a neighbouring Ru)", "isotope": "27Al", "quadrupole_coupling_size_MHz": 19.3, "highest_NQR_line_MHz": 5.7}, "Al7": {"Vzz_1e21_V_per_m2": -4.14, "asymmetry": 0.28, "Vzz_axis": "towards a neighbouring Ru", "isotope": "27Al", "quadrupole_coupling_size_MHz": 14.7, "highest_NQR_line_MHz": 4.34}, "Al8": {"Vzz_1e21_V_per_m2": -2.63, "asymmetry": 0.21, "Vzz_axis": "at 29° to its shortest bond (to Ru)", "isotope": "27Al", "quadrupole_coupling_size_MHz": 9.33, "highest_NQR_line_MHz": 2.77}, "Al9": {"Vzz_1e21_V_per_m2": 2.15, "asymmetry": 0.65, "Vzz_axis": "along b", "isotope": "27Al", "quadrupole_coupling_size_MHz": 7.62, "highest_NQR_line_MHz": 2.14}, "Al10": {"Vzz_1e21_V_per_m2": -4.14, "asymmetry": 0.85, "Vzz_axis": "along c (towards a neighbouring Ru)", "isotope": "27Al", "quadrupole_coupling_size_MHz": 14.7, "highest_NQR_line_MHz": 3.98}, "Al11": {"Vzz_1e21_V_per_m2": 3.78, "asymmetry": 0.68, "Vzz_axis": "at 89° to its shortest bond (to Ru)", "isotope": "27Al", "quadrupole_coupling_size_MHz": 13.4, "highest_NQR_line_MHz": 3.73}, "Al12": {"Vzz_1e21_V_per_m2": -3.34, "asymmetry": 0.33, "Vzz_axis": "at 16° to its shortest bond (to Ru)", "isotope": "27Al", "quadrupole_coupling_size_MHz": 11.8, "highest_NQR_line_MHz": 3.48}, "Al13": {"Vzz_1e21_V_per_m2": -3.7, "asymmetry": 0.58, "Vzz_axis": "at 15° to its shortest bond (to Ru)", "isotope": "27Al", "quadrupole_coupling_size_MHz": 13.1, "highest_NQR_line_MHz": 3.72}, "Al14": {"Vzz_1e21_V_per_m2": -3.38, "asymmetry": 0.92, "Vzz_axis": "towards a neighbouring Ru", "isotope": "27Al", "quadrupole_coupling_size_MHz": 12.0, "highest_NQR_line_MHz": 3.21}, "Al15": {"Vzz_1e21_V_per_m2": -3.18, "asymmetry": 0.54, "Vzz_axis": "at 16° to its shortest bond (to Ru)", "isotope": "27Al", "quadrupole_coupling_size_MHz": 11.3, "highest_NQR_line_MHz": 3.21}}}, "structure": {"cell": {"a": 15.862, "b": 8.163, "c": 12.695, "beta": 107.77}, "sites": [["Ru", "4i", 0.0982, 0, 0.875], ["Ru", "4i", 0.0991, 0, 0.5154], ["Ru", "4i", 0.4085, 0, 0.5126], ["Ru", "4i", 0.4148, 0, 0.1174], ["Ru", "8j", 0.1813, 0.2973, 0.2221], ["Al", "2a", 0, 0, 0], ["Al", "4h", 0, 0.2495, 0.5], ["Al", "4i", 0.0178, 0, 0.6702], ["Al", "4i", 0.1757, 0, 0.2157], ["Al", "4i", 0.1886, 0, 0.7259], ["Al", "4i", 0.2619, 0, 0.5495], ["Al", "4i", 0.2649, 0, 0.9561], ["Al", "4i", 0.4192, 0, 0.7152], ["Al", "4i", 0.428, 0, 0.9198], ["Al", "4i", 0.4319, 0, 0.3257], ["Al", "8j", 0.0091, 0.2332, 0.1696], ["Al", "8j", 0.1331, 0.2167, 0.3917], ["Al", "8j", 0.1362, 0.2227, 0.0192], ["Al", "8j", 0.179, 0.278, 0.836], ["Al", "8j", 0.1858, 0.28, 0.6092]], "relaxed_in": "r²SCAN", "starting_structure": "a calculated one from the Materials Project"}, "ground_state": {"method": "r²SCAN", "program": "dft", "energy_above_hull_meV_per_atom": 0, "magnetic_order": "none"}, "notes_on_the_results": {"notes": ["By Löwdin's projections, Al2's p orbital along the axis of Vzz holds 0.52 electrons, and the two across it 0.76 each on average; Al4's p orbital along the axis of Vzz holds 0.80 electrons, and the two across it 0.46 each on average; Al6's p orbital along the axis of Vzz holds 0.81 electrons, and the two across it 0.61 each on average. These counts move charge from anions to cations, so they compare only between sites with like neighbours, and to about 0.03 electron. They can explain a change of tens of percent in a gradient, but no smaller one.", "At Ru1, Ru2, Ru3, Ru4 and Ru5, a coarser mesh of k-points may change the gradient by up to a quarter, or by 0.04 × 10²¹ V/m² where it is small.", "Where the asymmetry is near 1, Vzz's sign and axis say little."]}, "run_times": {"this_property": ["r²SCAN single point with electric field gradients, 2 runs (51 atoms): 16 s (72 k-points) and 42 s (144 k-points) on 16 vCPUs (AMD EPYC).", "r²SCAN single point (51 atoms, 120 k-points): 51 s on 16 vCPUs (AMD EPYC).", "Together these used 29 vCPU-minutes."]}}